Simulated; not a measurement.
{"formula": "Cu4PtO5", "space_group": "P2/m", "property": "magnetic ground state among collinear orders", "method": {"name": "r²SCAN", "program": "dft", "known_error": "On oxides and halides that come out as metals without a U in our tests, it told rightly whether a magnet has a net moment or is an antiferromagnet in 25 of 44, and gave moments to 32 of 38 that have no magnetic order. Its competing phases and elements may have used any of our builds. Put on one zero, their energies agreed within 0.13 meV per atom in nine of ten, but about one magnetic run in fifty ended in another state."}, "notes": ["The moments are spins alone, and a site's is that within a sphere whose radius is about 0.4 of its atom's shortest bond.", "A label such as Cu1 counts that element's sites, in the structure's order.", "The values with spin–orbit coupling rest on a further run, with no atom moved and the spins started along c. All the others leave it out.", "r²SCAN binds monovalent Cu in oxides too weakly against divalent Cu and the metal, by about 0.1 eV for each Cu atom in our test against measurement. So it makes Cu₂O unstable against CuO and Cu, though the real one is stable.", "Without a U, r²SCAN can turn an insulating oxide or halide with moments into a metal.", "r²SCAN can give a metal moments that are too large, or that the real one lacks, and can choose the wrong order."], "caution": "Some of these results are doubtful; see the notes after them.", "structure": {"cell": {"a": 5.988, "b": 2.889, "c": 13.03, "beta": 96.41}, "sites": [["Cu", "1a", 0, 0, 0], ["Cu", "1e", 0.5, 0.5, 0], ["Cu", "2m", 0.2011, 0, 0.7975], ["Cu", "2m", 0.4006, 0, 0.5975], ["Cu", "2n", 0.0961, 0.5, 0.404], ["Pt", "2n", 0.299, 0.5, 0.2021], ["O", "2n", 0.0056, 0.5, 0.7447], ["O", "2n", 0.2003, 0.5, 0.0481], ["O", "2n", 0.2011, 0.5, 0.5501], ["O", "2n", 0.3958, 0.5, 0.8512], ["O", "2n", 0.3959, 0.5, 0.3558]], "relaxed_in": "r²SCAN", "starting_structure": "a calculated one from the Alexandria database"}, "values": {"magnetic_order": "antiferromagnetic", "kind_of_order_is_decided_in_this_method": true, "net_moment_μB_per_formula_unit": 0.0, "site_moments_μB": {"Cu1": [0.52, -0.52], "Cu2": [0.49, -0.49], "Cu3": [0.53, -0.53], "Cu4": [0.52, -0.52], "Cu5": [0.54, -0.54], "O1": [0.06, -0.06], "O2": [0.06, -0.06], "O3": [0.15, -0.15], "O4": [0.06, -0.06], "O5": [0.06, -0.06]}, "with_spin_orbit": {"sizes_of_spin_moments_μB": {"Cu": 0.53, "O": 0.08}}, "without_it_on_the_same_k_points": {"sizes_of_spin_moments_μB": {"Cu": 0.53, "O": 0.08}}, "list_of_orders": [{"order": "the ground state's order (spins opposed in none of the bridged Cu5–Cu5 pairs at 2.87 Å, all of the Cu1–Cu1 pairs at 2.88 Å, none of the Cu3–Cu4 pairs at 2.99 Å, none of the Cu1–Cu3 pairs at 3.01 Å, none of the Cu2–Cu5 pairs at 6.02 Å and all at 6.04 Å)", "energy_meV_per_magnetic_atom": -17.8}, {"order": "spins opposed in none of the bridged Cu5–Cu5 pairs at 2.87 Å, all of the Cu1–Cu1 pairs at 2.88 Å, none of the Cu3–Cu4 pairs at 2.99 Å, none of the Cu1–Cu3 pairs at 3.01 Å, all of the Cu2–Cu5 pairs at 6.02 Å and none at 6.04 Å", "energy_meV_per_magnetic_atom": -17.5}, {"order": "spins opposed in none of the bridged Cu5–Cu5 pairs at 2.87 Å, all of the Cu1–Cu1 pairs at 2.88 Å, all of the Cu3–Cu4 pairs at 2.99 Å, all of the Cu1–Cu3 pairs at 3.01 Å, none of the Cu2–Cu5 pairs at 6.02 Å and all at 6.04 Å", "energy_meV_per_magnetic_atom": -15.5}, {"order": "spins opposed in all of the bridged Cu5–Cu5 pairs at 2.87 Å, all of the Cu1–Cu1 pairs at 2.88 Å, none of the Cu3–Cu4 pairs at 2.99 Å, all of the Cu1–Cu3 pairs at 3.01 Å, none of the Cu2–Cu5 pairs at 6.02 Å and none at 6.04 Å", "energy_meV_per_magnetic_atom": -12.5}, {"order": "parallel spins", "energy_meV_per_magnetic_atom": 0}]}, "ground_state": {"method": "r²SCAN", "program": "dft", "energy_above_hull_meV_per_atom": 12}, "notes_on_the_results": {"notes": ["By their coarse meshes of k-points, the list's energies can be several meV off.", "Learned potentials relaxed some other structures of this formula and put them higher, and DFT didn't calculate them, so one may still be lower.", "Spins are parallel out to 2.87 Å, and opposed in all of the Cu1–Cu1 pairs at 2.89 Å and in all of the Cu2–Cu2 pairs at 2.89 Å. The spins form alternating (111) layers, 2.5 Å apart.", "This is the lowest state found from 47 collinear starts. The list's distances and energies, per Cu, are from rougher runs with fewer k-points, on the structure relaxed from parallel spins. With the two compared states relaxed and with the full k-points, this state lies 21 meV per Cu below parallel spins. The list leaves out further states, from −15.4 up.", "In its magnetic order, a distortion strains the crystal by up to 0.6% and shifts atoms by up to 0.04 Å, which is averaged out in the structure that is given."]}}